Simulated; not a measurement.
{"formula": "Ni3TeO6", "space_group": "R3", "property": "relaxed structure and ground state", "method": {"name": "r²SCAN+D3", "program": "dft", "in_general": "The crystal is relaxed with density functional theory in a plane-wave PAW code, using r²SCAN+D3, with spin. That is r²SCAN, a meta-GGA functional, with the D3(BJ) correction for dispersion forces. DFT starts from a learned potential's guess (PET-MAD or PET-OMat) where that lies near the starting structure, and from the starting structure too where the guess goes far. A few collinear magnetic orders are tried wherever a moment survives, and the relaxation keeps the starting symmetry unless such an order lowers it. All this is at 0 K, for perfectly ordered crystals, without zero-point energy, spin–orbit coupling or a Hubbard U. D3 adds an attraction between pairs of atoms, whose strength goes by their elements and their numbers of neighbours. It is used with Becke–Johnson damping and without its three-body term. D4 has one, but its pair terms differ too, since they depend on charges and have other fitted numbers. In the binding between layers, chains or molecules, that difference outweighed the triples in about half of 38 crystals that we compared. For some elements the pairs' strength can change abruptly with the number of neighbours, which put steps of up to 75 meV per atom in the energies of their measured crystals as we scaled the cells. Such steps turned up with Cr, Mn, Fe, Co, Ni, Ge, Mo, Tc, Ru, Pd, In, Sn, W, Re, Tl and Pb, though seldom with some of them."}, "notes": ["The dispersion term of r²SCAN+D3 can change abruptly with an atom's number of neighbours. As we scaled measured crystals' cells, this put steps of up to 15 meV per atom in the energies of some with Ni. We didn't check this crystal or its elements' references for such a step. One could make its cell and energy wrong."], "values": {"volume_Å3_per_atom": 10.25, "density_g_per_cm3": 6.47, "formation_energy_eV_per_atom": -1.199, "band_gap_eV": 1.74, "least_direct_gap_eV": 1.81, "magnetic_order": "antiferromagnetic", "net_spin_moment_μB_per_formula_unit": 0.0, "largest_atomic_spin_moment_μB": 1.63}, "structure": {"cell": {"a": 5.089, "c": 13.712}, "sites": [["Ni", "3a", 0, 0, 0], ["Ni", "3a", 0, 0, 0.202], ["Ni", "3a", 0, 0, 0.4936], ["Te", "3a", 0, 0, 0.6943], ["O", "9b", 0.0306, 0.6885, 0.7643], ["O", "9b", 0.0381, 0.3691, 0.2686]], "relaxed_in": "r²SCAN+D3", "starting_structure": "a measured one from the Crystallography Open Database", "before_relaxation": {"space_group": "R3", "cell": {"a": 5.109, "c": 13.767}, "sites": [["Ni", "3a", 0, 0, 0], ["Ni", "3a", 0, 0, 0.2017], ["Ni", "3a", 0, 0, 0.4939], ["Te", "3a", 0, 0, 0.6958], ["O", "9b", 0.032, 0.6917, 0.7659], ["O", "9b", 0.04, 0.3702, 0.2718]]}}, "measured": ["Measured at 292 K: a = 5.109 Å and c = 13.767 Å (Becker and Berger, Acta Crystallographica E, 2006; COD 2211031). The relaxed volume is 1.2% smaller. In the measured cell, the relaxed fractional coordinates put every atom within 0.03 Å of its measured place."], "notes_on_the_results": {"notes": ["Relaxed Ni₃TeO₆: space group R3, 10 atoms in the primitive cell, 10.25 Å³ per atom, 6.47 g/cm³", "Neighbours: Ni1 has 6 O (3 at 2.01 and 3 at 2.09 Å) [NiO₆ octahedron, angles 82 to 102°]. Ni2 has 6 O (3 at 2.01 and 3 at 2.15 Å) [NiO₆ octahedron, angles 80 to 101°]. Ni3 has 6 O (3 at 2.02 and 3 at 2.12 Å) [NiO₆ octahedron, angles 76 to 103°]. Te has 6 O (3 at 1.92 and 3 at 1.97 Å) [TeO₆ octahedron, angles 83 to 97°]. O1 has 1 Te at 1.92 Å and 3 Ni (1 at 2.02, 1 at 2.09 and 1 at 2.15 Å). O2 has 1 Te at 1.97 Å and 3 Ni (2 at 2.01 and 1 at 2.12 Å). The shortest Ni–Ni distance is 2.77 Å.", "Formation energy: −1.199 eV per atom, from ferromagnetic fcc Ni (space group Fm-3m), trigonal Te (space group P3_121) and O₂ molecules.", "Magnetism: antiferromagnetic, with no net moment. Spins are parallel out to 2.99 Å, and opposed in all of the Ni1–Ni2 pairs at 3.45 Å and in none of the Ni1–Ni3 pairs at 3.67 Å. The spins form (001) layers 2.1 to 2.5 Å apart, two up and two down. The moments within atomic spheres, whose radii are about 0.4 of each atom's shortest bond and so grow with it, are Ni1 ±1.61, Ni2 ±1.63, Ni3 ±1.62, O1 ±0.12, O2 ±0.05 μB.", "This is the lowest state found from 17 collinear starts. On the structure relaxed from parallel spins, rougher runs with fewer k-points give the states these energies in meV per Ni, by the share of pairs that are opposed: this order (none of Ni1–Ni2 at 2.79 Å, none of Ni2–Ni3 at 3.00 Å, all of Ni1–Ni2 at 3.44 Å and all of Ni1–Ni3 at 3.77 Å), −16.8; all of Ni1–Ni2 at 2.79 Å, none of Ni2–Ni3 at 3.00 Å, all of Ni1–Ni2 at 3.44 Å and all of Ni1–Ni3 at 3.77 Å, −15.2; none of Ni1–Ni2 at 2.79 Å, 1/3 of Ni2–Ni3 at 3.00 Å, 1/3 of Ni1–Ni2 at 3.44 Å and 2/3 of Ni1–Ni3 at 3.77 Å, −11.9; parallel, 0. With each relaxed and with the full k-points, this state lies 17.8 meV per Ni below parallel spins. The list leaves out further states, from −10.2 up.", "Band gap (r²SCAN+D3): 1.74 eV, indirect. The least direct gap is 1.81 eV. That is in the zone of the magnetic cell, which is twice as large as the crystal's primitive cell and folds its bands."]}, "run_times": {"this_calculation": ["r²SCAN+D3 single point, 18 runs: from 8 s (10 atoms, 4×4×4 k-mesh, light settings) to 23 s (20 atoms, 32 k-points, spin-polarised, light settings) on 4 vCPUs (Intel Xeon), summing to 4.8 min.", "r²SCAN+D3 single point, 4 runs (spin-polarised): from 6 s (10 atoms, 432 k-points) to 22 s (10 atoms, 8×8×8 k-mesh) on 16 vCPUs (AMD EPYC), summing to 52 s.", "r²SCAN+D3 relaxation, 3 runs (spin-polarised): from 6 s (10 atoms, 98 k-points, 6 steps) to 7 s (20 atoms, 49 k-points, 4 steps) on 16 vCPUs (AMD EPYC), summing to 19 s.", "r²SCAN+D3 single point with band energies, 3 runs (20 atoms, 256 k-points, spin-polarised): from 12 s (bands at 15 k-points) to 15 s (bands at 46 k-points) on 16 vCPUs (AMD EPYC), summing to 40 s.", "s-dftd3, D3 dispersion energies at several volumes (10 atoms): 1 s on 4 vCPUs (AMD EPYC).", "Together these used 49 vCPU-minutes."]}}